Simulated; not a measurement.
{"formula": "C15H17N3O4", "space_group": "P-1", "property": "Bader charges", "method": {"name": "r²SCAN+rVV10, with Bader's analysis of the density", "program": "our DFT code", "known_error": "In our tests on over 100 crystals, our DFT code's and VASP's mean charges of an element differed by 0.01 e in the median, and by about 0.3 e at most, in perchlorates, where our DFT code's match a calculation with all the electrons."}, "notes": ["Sites are numbered by element in the order of the structure's list, and are given only where an element's atoms differ by 0.05 e or more.", "A Bader charge is not an oxidation state: in a salt it's usually smaller, and in an alloy it also counts how the atoms share the space.", "Our own script averages the atoms' charges, and gives any maximum of the density on a bond between two like atoms of a non-metal or metalloid to those atoms.", "The remaining notes are on the crystal's structure and ground state.", "In a crystal of molecules, the gap in r²SCAN+rVV10 was typically 35 to 45% narrower than by G₀W₀ in our tests."], "structure": {"cell": {"a": 4.835, "b": 10.979, "c": 13.434, "alpha": 94.09, "beta": 89.06, "gamma": 97.84}, "sites": [["C", "2i", 0.0207, 0.3497, 0.3978], ["C", "2i", 0.027, 0.1304, 0.3962], ["C", "2i", 0.0415, 0.3864, 0.1383], ["C", "2i", 0.0724, 0.769, 0.6416], ["C", "2i", 0.1022, 0.7503, 0.2999], ["C", "2i", 0.1956, 0.7482, 0.9884], ["C", "2i", 0.2141, 0.3674, 0.4745], ["C", "2i", 0.2231, 0.1486, 0.4717], ["C", "2i", 0.2261, 0.8631, 0.0418], ["C", "2i", 0.3256, 0.79, 0.3722], ["C", "2i", 0.3225, 0.2678, 0.5118], ["C", "2i", 0.3184, 0.0785, 0.1617], ["C", "2i", 0.4271, 0.8798, 0.1156], ["C", "2i", 0.4638, 0.7075, 0.412], ["C", "2i", 0.472, 0.3165, 0.919], ["H", "2i", 0.0442, 0.9622, 0.6351], ["H", "2i", 0.0537, 0.5712, 0.6316], ["H", "2i", 0.0959, 0.4593, 0.0876], ["H", "2i", 0.1432, 0.5965, 0.818], ["H", "2i", 0.0964, 0.9312, 0.0256], ["H", "2i", 0.1779, 0.184, 0.7777], ["H", "2i", 0.0996, 0.0447, 0.1763], ["H", "2i", 0.2216, 0.7839, 0.7021], ["H", "2i", 0.2143, 0.3818, 0.1879], ["H", "2i", 0.1938, 0.3894, 0.8373], ["H", "2i", 0.2835, 0.4597, 0.5065], ["H", "2i", 0.3004, 0.0697, 0.5001], ["H", "2i", 0.3518, 0.4893, 0.935], ["H", "2i", 0.344, 0.1113, 0.087], ["H", "2i", 0.3668, 0.8881, 0.3922], ["H", "2i", 0.39, 0.1528, 0.2168], ["H", "2i", 0.4066, 0.6114, 0.3858], ["O", "2i", 0.0057, 0.7318, 0.9159], ["O", "2i", 0.022, 0.1569, 0.7267], ["O", "2i", 0.0353, 0.6426, 0.2679], ["O", "2i", 0.5108, 0.0163, 0.8263], ["N", "2i", 0.3269, 0.4054, 0.8965], ["N", "2i", 0.3427, 0.6586, 0.0054], ["N", "2i", 0.4213, 0.2083, 0.8643]], "relaxed_in": "r²SCAN+rVV10", "starting_structure": "a measured one from the Crystallography Open Database"}, "values": {"mean_charges_e": {"C": 0.43, "H": 0.14, "O": -1.21, "N": -1.34}, "charges_of_unlike_sites_e": {"C1": -0.04, "C2": -0.04, "C3": 0.45, "C4": -0.04, "C5": 1.64, "C6": 1.21, "C7": -0.05, "C8": -0.04, "C9": 0.04, "C10": -0.01, "C11": 0.01, "C12": 0.44, "C13": 1.17, "C14": -0.03, "C15": 1.71, "H1": 0.09, "H2": 0.07, "H3": 0.07, "H4": 0.04, "H5": 0.07, "H6": 0.64, "H7": 0.07, "H8": 0.04, "H9": 0.05, "H10": 0.51, "H11": 0.04, "H12": 0.04, "H13": 0.48, "H14": 0.05, "H15": 0.06, "H16": 0.04, "H17": 0.07, "O1": -1.17, "O2": -1.24, "O3": -1.26, "O4": -1.16}, "mean_basin_volumes_Å3": {"C": 9.2, "H": 5.7, "O": 15.7, "N": 14.8}}, "ground_state": {"method": "r²SCAN+rVV10", "program": "our DFT code", "energy_above_hull_meV_per_atom": 193, "magnetic_order": "none"}, "notes_on_the_results": {"notes": ["The basins leave out 3% of the cell, where the density is under 0.001 electrons per bohr³.", "The remaining notes are on the crystal's structure and ground state.", "Its volume ends 9% smaller than in the measured structure from which it began. The calculation leaves out thermal and zero-point expansion."]}, "run_times": {"this_property": ["Our DFT code, r²SCAN+rVV10 single point with Bader charges (78 atoms, 64 k-points): 57 s on 16 vCPUs (AMD EPYC)."]}}